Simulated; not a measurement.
{"formula": "Li4CrAsO6", "space_group": "C2", "property": "Bader charges", "method": {"name": "r²SCAN+U (U = 1 eV on Cr), with Bader's analysis of the density", "program": "our DFT code", "known_error": "In our tests on over 100 crystals, our DFT code's and VASP's mean charges of an element differed by 0.01 e in the median, and by about 0.3 e at most, in perchlorates, where our DFT code's match a calculation with all the electrons."}, "notes": ["A Bader charge is not an oxidation state: in a salt it's usually smaller, and in an alloy it also counts how the atoms share the space.", "Our own script averages the atoms' charges, and gives any maximum of the density on a bond between two like atoms of a non-metal or metalloid to those atoms.", "The remaining notes are on the crystal's structure and ground state.", "In our tests on oxides, the gap in r²SCAN with a U missed measured ones by 0.5 eV on average, and was about as often too wide as too narrow.", "r²SCAN+U can choose the wrong magnetic order, or give one to a crystal that really has none."], "structure": {"cell": {"a": 4.981, "b": 8.62, "c": 5.02, "beta": 109.59}, "sites": [["Li", "2a", 0, 0, 0], ["Li", "2a", 0, 0.3242, 0], ["Li", "2a", 0, 0.6531, 0], ["Li", "2b", 0, 0.1606, 0.5], ["Cr", "2b", 0, 0.8272, 0.5], ["As", "2b", 0, 0.4931, 0.5], ["O", "4c", 0.2168, 0.6502, 0.7254], ["O", "4c", 0.2311, 0.4868, 0.2803], ["O", "4c", 0.2388, 0.3447, 0.7242]], "relaxed_in": "r²SCAN+U (U = 1 eV on Cr)", "starting_structure": "a calculated one from the Open Quantum Materials Database"}, "values": {"mean_charges_e": {"Li": 0.9, "Cr": 1.83, "As": 2.8, "O": -1.37}, "mean_basin_volumes_Å3": {"Li": 2.9, "Cr": 7.5, "As": 5.9, "O": 12.8}}, "ground_state": {"method": "r²SCAN+U", "program": "our DFT code", "energy_above_hull_meV_per_atom": 59, "magnetic_order": "antiferromagnetic"}, "run_times": {"this_property": ["Our DFT code, r²SCAN+U single point with Bader charges (24 atoms, 256 k-points, spin-polarised): 39 s on 16 vCPUs (Intel Xeon)."]}}